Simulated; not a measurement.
{"formula": "RbLiPuBr5", "space_group": "C2/c", "property": "band gap", "method": {"name": "HSE06, without phonons or spin–orbit coupling", "program": "dft", "known_error": "We have no test on such magnets, and in our tests on four magnetic dioxides of actinides HSE06 missed the measured gap by 0.3 eV on average."}, "notes": ["The least direct gap is taken within one spin.", "Spin–orbit coupling, which is left out, splits a partly filled f shell, and may change this gap markedly.", "Coordinates of k are in the reciprocal axes of the conventional cell.", "The remaining notes are on the crystal's structure and ground state.", "A partly filled 5f shell has several states in r²SCAN, and a calculation can end in one that is up to 0.1 eV per atom above the lowest, with another gap and another ranking of the magnetic orders.", "r²SCAN puts the filled 5f levels of plutonium too high and the empty ones too low, so the real gap may be much wider than r²SCAN's, as it was by 1.5 to 2 eV in our tests of three dioxides.", "r²SCAN+rVV10 can choose the wrong magnetic order, or give one to a crystal that really has none."], "caution": "The crystal's structure or ground state is in some doubt; see the notes after the results.", "values": {"band_gap_eV": 3.33, "gap_type": "indirect, but nearly direct", "valence_top_at": "Γ", "conduction_bottom_at": "zone-boundary point k = (0, 1, 0)", "least_direct_gap_eV": 3.35, "least_direct_gap_at": "Γ", "band_gap_with_spin_orbit_eV": null}, "structure": {"cell": {"a": 9.132, "b": 12.675, "c": 10.365, "beta": 110.81}, "sites": [["Rb", "4e", 0, 0.3627, 0.25], ["Li", "4e", 0, 0.6886, 0.25], ["Pu", "4a", 0, 0, 0], ["Br", "4e", 0, 0.0973, 0.25], ["Br", "8f", 0.1197, 0.2014, 0.6139], ["Br", "8f", 0.1866, 0.426, 0.9458]], "relaxed_in": "r²SCAN+rVV10", "starting_structure": "a calculated one from the Alexandria database"}, "ground_state": {"method": "r²SCAN+rVV10", "program": "dft", "energy_above_hull_meV_per_atom": 57, "band_gap_eV": 1.03, "band_gap_with_spin_orbit_eV": 0.92, "magnetic_order": "ferromagnetic", "kind_of_order_is_decided_in_this_method": false}, "notes_on_the_results": {"notes": ["Both edges belong to the majority spin.", "HSE06 with spin–orbit coupling isn't set up here for magnets. The change that the coupling makes in r²SCAN+rVV10 would leave a gap of 3.22 eV, but what it does to this partly filled shell there needn't hold in HSE06.", "The remaining notes are on the crystal's structure and ground state.", "The ground state's moments on plutonium are the spins alone, without the orbital moments that spin–orbit coupling brings. The real moments on plutonium, and their order, may be quite different, or they may vanish.", "The magnetic order is undecided, since the lowest states are too close to rank with confidence.", "A run with spin–orbit coupling can settle in several states, so it was started both afresh and from the saved density of a run without the coupling. The start from the density gives the values with the coupling, since it ended 8 meV per Pu atom below the fresh start, which had a gap of 0.75 eV. These starts can't rule out a still lower state. Each run that read the density was on the DFT code, and its time includes a repeat of the run that saved it."]}, "run_times": {"this_property": ["HSE06 single point with band energies, 2 runs (16 atoms, 18 k-points, bands at 4 k-points, spin-polarised): 7.6 to 12 min each on 32 vCPUs (Intel Xeon).", "PBEsol+U single point, 2 runs (16 atoms, 9 k-points, spin-polarised): 28 s to 4.0 min each on 4 vCPUs (Intel Xeon).", "PBEsol+U search for the lowest filling of the orbitals (16 atoms, 9 k-points, spin-polarised, light settings): 2.5 min on 4 vCPUs (Intel Xeon).", "Together these used 11 vCPU-hours."]}}